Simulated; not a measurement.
{"formula": "BaMoO4", "space_group": "I4_1/a", "property": "Seebeck coefficient against doping and temperature", "of": {"carriers": "holes"}, "method": {"name": "Boltzmann equation at a constant relaxation time, on HSE06's bands with spin–orbit coupling, as our own script fitted them to its levels and r²SCAN's", "program": "The DFT code and BoltzTraP2 26.3.1", "known_error": "In our only tests with gaps over 1 eV in r²SCAN, on three oxides and TiCoSb, whose gaps reach 2.2 eV, it fell short of all 14 measured coefficients, typically by a third."}, "notes": ["BoltzTraP2 interpolated the bands from 102 k-points that symmetry leaves distinct, and misses further points near the edges by about 2 meV.", "Each mass is that of one parabolic band with as many holes and the same conductivity or Seebeck coefficient.", "The values without an axis are for grains of all orientations side by side.", "While one sign of carrier conducts, the coefficient depends on how the relaxation time changes with energy, and not on its length. The second set of values has scattering in proportion to the density of states, which in doped crystals missed measurements by more, nearly always falling short, and sometimes had the wrong sign.", "Doping only moves the Fermi level in the static crystal's bands, which is crude at 10²¹ per cm³. Phonon drag and polarons are left out, and whether the crystal can be so doped or so heated isn't calculated.", "The remaining notes are on the crystal's structure and ground state.", "In a wide-gap oxide of Ti, V, Nb, Ta, Mo or W, the gap in r²SCAN is typically 0 to 15% below the measured edge of absorption, by our tests."], "caution": "Some of these results are doubtful; see the notes after them.", "values": {"net_doping_per_cm3": [1e+18, 1e+19, 1e+20, 1e+21], "seebeck_coefficient_microvolt_per_K": {"300 K": [772, 574, 376, 186], "600 K": [836, 637, 439, 241], "900 K": [869, 671, 472, 274]}, "seebeck_coefficient_with_scattering_by_density_of_states_microvolt_per_K": {"300 K": [688, 491, 297, 130], "600 K": [791, 593, 395, 203], "900 K": [839, 641, 443, 247]}, "seebeck_coefficient_by_axis_microvolt_per_K": {"a": {"300 K": [772, 574, 377, 187], "600 K": [835, 637, 438, 240], "900 K": [866, 668, 469, 271]}, "c": {"300 K": [769, 571, 373, 179], "600 K": [838, 640, 442, 245], "900 K": [884, 686, 488, 291]}}, "conductivity_over_relaxation_time_1e18_per_ohm_m_s": {"300 K": [0.0062, 0.062, 0.62, 5.9], "600 K": [0.0045, 0.045, 0.45, 4.3], "900 K": [0.0034, 0.034, 0.34, 3.3]}, "conductivity_over_relaxation_time_by_axis_1e18_per_ohm_m_s": {"a": {"300 K": [0.0077, 0.077, 0.76, 7.3], "600 K": [0.0056, 0.056, 0.56, 5.4], "900 K": [0.0043, 0.042, 0.42, 4.1]}, "c": {"300 K": [0.0032, 0.032, 0.32, 3.1], "600 K": [0.0023, 0.023, 0.23, 2.2], "900 K": [0.0018, 0.018, 0.18, 1.8]}}, "fermi_level_below_the_valence_band_top_eV": {"300 K": [-0.16, -0.1, -0.04, 0.03], "600 K": [-0.39, -0.27, -0.15, -0.02], "900 K": [-0.64, -0.46, -0.28, -0.1]}, "conductivity_mass_in_electron_masses": {"300 K": [4.5, 4.6, 4.6, 4.8], "600 K": [6.2, 6.2, 6.2, 6.5], "900 K": [8.2, 8.2, 8.2, 8.5]}, "seebeck_mass_in_electron_masses": {"300 K": [8.6, 8.6, 8.7, 8.5], "600 K": [7.1, 7.1, 7.0, 6.8], "900 K": [6.1, 6.1, 6.1, 5.9]}, "highest_power_factor_over_relaxation_time_1e10_W_per_m_K2_s": {"300 K": 20, "600 K": 25, "900 K": 25}, "doping_at_that_power_factor_per_cm3": {"300 K": 1e+21, "600 K": 1e+21, "900 K": 1e+21}, "seebeck_coefficient_at_that_power_factor_microvolt_per_K": {"300 K": 186, "600 K": 241, "900 K": 274}, "gap_of_these_bands_eV": 5.58}, "structure": {"origin_choice": 2, "cell": {"a": 5.615, "c": 12.761}, "sites": [["Ba", "4a", 0, 0.25, 0.125], ["Mo", "4b", 0, 0.25, 0.625], ["O", "16f", 0.1209, 0.0177, 0.7025]], "relaxed_in": "r²SCAN", "starting_structure": "a measured one from the Crystallography Open Database"}, "ground_state": {"method": "r²SCAN", "program": "dft", "energy_above_hull_meV_per_atom": 0, "magnetic_order": "none"}, "notes_on_the_results": {"notes": ["The bands are r²SCAN's, corrected by a fit to HSE06's own levels at 36 k-points. Near the edges the fit misses a point that is left out of it by about 1 meV, on average.", "The bands have a gap of 5.58 eV, against a gap of 4.50 eV in r²SCAN with spin–orbit coupling.", "Within 0.3 eV of their top, the valence bands have maxima at Γ (one valley), at Γ (one valley, 0.02 eV lower), at a point near k = (0.31, 0.19, 1) (4 valleys, 0.15 eV lower), at a point near k = (0.01, 0.17, 0.99) (one valley, 0.19 eV lower) and further off at other points. Here k is in the reciprocal axes of the conventional cell. Valleys with a barrier of under 15 meV between them count as one.", "The highest power factor is sought among the dopings of 10¹⁷ to 10²¹ per cm³ that give the coefficient the carriers' own sign, and leave the Fermi level within 0.5 eV of the gap. At 300, 600 and 900 K it is still rising at one of those limits.", "The remaining notes are on the crystal's structure and ground state.", "Learned potentials relaxed some other structures of this formula and put them higher, and DFT didn't calculate them, so one may still be lower."]}, "run_times": {"this_property": ["r²SCAN+SOC single point with band energies, 4 runs (12 atoms, 4×4×4 k-mesh): from 9 s (bands at 6 k-points) to 65 s (bands at 83 k-points) on 16 vCPUs, summing to 1.9 min.", "Gaussian-process model of a hybrid's correction to the bands, 3 runs: 1 to 2 s each on 4 vCPUs (Intel Xeon), summing to 4 s.", "HSE06+SOC single point with band energies, 2 runs (12 atoms, 3×3×3 k-mesh, light settings): 5.5 min (bands at 12 k-points) and 9.4 min (bands at 18 k-points) on 16 vCPUs.", "BoltzTraP2, band interpolation and Boltzmann transport (12 atoms, 14 bands, 102 irreducible k-points): 5 s on 4 vCPUs (Intel Xeon).", "BoltzTraP2, band interpolation and search for valleys (12 atoms, 14 bands, 102 irreducible k-points): 2 s on 4 vCPUs (Intel Xeon).", "Together these used 4.5 vCPU-hours."]}}